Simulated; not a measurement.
{"formula": "Li2NiMn(PO4)2", "space_group": "P2_1/m", "property": "magnetic ground state among collinear orders", "method": {"name": "r²SCAN+U (U = 2.4 eV on Ni and 1.7 eV on Mn)", "program": "dft", "known_error": "On oxides and halides with a U in our tests, it told rightly whether a magnet has a net moment or is an antiferromagnet in 158 of 184, missed measured ordered moments by 0.3 μB on average, and gave an order to 10 of 11 that really have none. Its competing phases and elements may have used any of our builds. Put on one zero, their energies agreed within 0.13 meV per atom in nine of ten, but about one magnetic run in fifty ended in another state."}, "notes": ["The moments are spins alone, and a site's is that within a sphere whose radius is about 0.4 of its atom's shortest bond.", "In our tests on oxides, the gap in r²SCAN with a U missed measured ones by 0.5 eV on average, and was about as often too wide as too narrow."], "caution": "Some of these results are doubtful; see the notes after them.", "values": {"magnetic_order": "antiferromagnetic", "kind_of_order_is_decided_in_this_method": true, "net_moment_μB_per_formula_unit": 0.0, "site_moments_μB": {"Ni": [1.72, -1.72], "Mn": [4.23, -4.23]}, "list_of_orders": [{"order": "the ground state's order (spins opposed in all of the Mn–Ni pairs at 3.85 Å, none of the Ni–Ni pairs at 4.71 Å, all at 5.42 Å and all of the Mn–Mn pairs at 5.48 Å)", "energy_meV_per_magnetic_atom": -13.8}, {"order": "spins opposed in all of the Mn–Ni pairs at 3.85 Å, none of the Ni–Ni pairs at 4.71 Å, all at 5.42 Å and none of the Mn–Mn pairs at 5.48 Å", "energy_meV_per_magnetic_atom": -12.9}, {"order": "spins opposed in all of the Mn–Ni pairs at 3.85 Å, none of the Ni–Ni pairs at 4.71 Å, none at 5.42 Å and all of the Mn–Mn pairs at 5.48 Å", "energy_meV_per_magnetic_atom": -12.4}, {"order": "Mn opposed to Ni (spins opposed in all of the Mn–Ni pairs at 3.85 Å, none of the Ni–Ni pairs at 4.71 Å, none at 5.42 Å and none of the Mn–Mn pairs at 5.48 Å)", "energy_meV_per_magnetic_atom": -11.5}, {"order": "parallel spins", "energy_meV_per_magnetic_atom": 0}]}, "structure": {"cell": {"a": 4.706, "b": 5.978, "c": 10.249, "beta": 89.97}, "sites": [["Li", "2a", 0, 0, 0], ["Li", "2d", 0.5, 0, 0.5], ["Ni", "2e", 0.022, 0.25, 0.7201], ["Mn", "2e", 0.4783, 0.25, 0.2238], ["P", "2e", 0.5924, 0.25, 0.9018], ["P", "2e", 0.9177, 0.25, 0.4132], ["O", "2e", 0.2407, 0.25, 0.4103], ["O", "2e", 0.2684, 0.25, 0.8949], ["O", "2e", 0.7066, 0.25, 0.0426], ["O", "2e", 0.7911, 0.25, 0.5523], ["O", "4f", 0.2158, 0.5442, 0.658], ["O", "4f", 0.2663, 0.5465, 0.1673]], "relaxed_in": "r²SCAN+U (U = 2.4 eV on Ni and 1.7 eV on Mn)", "starting_structure": "a calculated one from the Materials Project"}, "ground_state": {"method": "r²SCAN+U", "program": "dft", "energy_above_hull_meV_per_atom": 4}, "notes_on_the_results": {"notes": ["By their coarse meshes of k-points, the list's energies can be several meV off.", "Spins are opposed in all of the Mn–Ni pairs at 3.85 Å and in none of the Mn–Mn pairs at 4.71 Å. The spins form alternating (010) layers, 3.0 Å apart.", "This is the lowest state found from 26 collinear starts. The list's distances and energies, per Ni or Mn atom, are from rougher runs with fewer k-points, on the structure relaxed from parallel spins. With the full k-points, and relaxed only where that promised a gain, this state lies 13.8 meV per Ni or Mn atom below parallel spins. Relaxing this order promised next to no gain, so its structure is the one to which the parallel start relaxed. The list leaves out further states, from −8.8 up."]}}